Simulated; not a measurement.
{"formula": "Y2Pt4Al3Sn", "space_group": "P-4m2", "property": "optical response and colour of a metal", "method": {"name": "r²SCAN", "program": "dft", "known_error": "In our tests on 21 metals, its reflectance near 633 nm missed the measured one by 4 percentage points in the median, but by 19 to 28 in copper, TiN and AuAl₂, and in an earlier test by 38 in VN."}, "notes": ["The spectrum is that of independent particles, without local fields or spin–orbit coupling. The free electrons' damping isn't calculated, but taken as 0.1 eV. The transitions between bands are smeared by 0.1 eV, and their lifetimes, which would smooth peaks and dips, are left out.", "A reflectance is a flat surface's at normal incidence, and the colour is that of its mirror reflection in daylight. They and ε are means over polarisations. The film is free-standing and has that mean ε, and the sunlight is AM1.5G. The sphere is far smaller than the wavelength, and a value for a range is a mean over photon energy.", "The lowest plasmon is taken as the first energy at which ε₁ rises through zero with an ε₂ under 2, or under 5 if that zero is sharp. The strongest peak of energy loss can lie far higher. Over 8 eV ε₁ often grazes zero, so the plasmon can be many eV wide, and another zero could have counted. Its energy hasn't been tested against measurement."], "values": {"unscreened_plasma_energy_of_free_electrons_eV": 4.0, "least_unscreened_plasma_energy_over_polarisations_eV": 2.13, "polarisation_of_plasmon_and_onset": "across c", "lowest_plasmon_eV": 15.63, "interband_onset_eV": null, "reflectance_percent": {"450 nm": 43, "550 nm": 49, "633 nm": 59, "650 nm": 61}, "permittivity_at_633_nm": {"ε1": -5.5, "ε2": 13}, "interband_ε2": {"0.5 eV": 78, "0.75 eV": 74, "1 eV": 43, "1.25 eV": 27, "1.5 eV": 20, "2 eV": 12, "3 eV": 9.5, "5 eV": 7.4}, "plasmonic_quality_−ε1/ε2_at_633_nm": 0.43, "colour_CIELAB": {"L*": 76, "a*": 6, "b*": 7, "C*": 9}, "sunlight_absorbed_by_an_opaque_piece_percent": 39, "daylight_through_a_10_nm_film_percent": 37, "width_of_hyperbolic_range_eV": 0.0, "absorption_of_a_small_sphere_in_water_um2_per_um3": {"400 to 700 nm": 23, "700 to 1350 nm": 5.5}, "mean_interband_ε2_from_800_to_2500_nm": 46}, "structure": {"cell": {"a": 4.193, "c": 10.773}, "sites": [["Y", "2g", 0, 0.5, 0.2462], ["Pt", "1a", 0, 0, 0], ["Pt", "1b", 0.5, 0.5, 0], ["Pt", "2g", 0, 0.5, 0.6494], ["Al", "1c", 0.5, 0.5, 0.5], ["Al", "2g", 0, 0.5, 0.8734], ["Sn", "1d", 0, 0, 0.5]], "relaxed_in": "r²SCAN", "starting_structure": "a calculated one from the Alexandria database"}, "ground_state": {"method": "r²SCAN", "program": "dft", "energy_above_hull_meV_per_atom": 69, "magnetic_order": "none"}, "notes_on_the_results": {"notes": ["The free electrons' plasma energy is 4.00 eV (4.7 across c and 2.1 along c). The plasmon is given for light polarised across c, where the crystal conducts best. That polarisation's ε₁ first rises through zero at 2.33 eV, but with an ε₂ of 11 that is too damped to count as a plasmon. The lowest zero that is sharp, or has little loss, is the plasmon at 15.63 eV.", "Up to 8 eV, the mean ε₂ of the transitions between bands has a local peak of 11 at 4.4 eV. For light polarised across c, the ε₂ of the transitions between bands is already over 1 at 0.3 eV, the lowest energy that is looked at, so no onset is given. A clear window, in which it stays under 1 just above the plasmon, is looked for only where the plasmon lies under 5 eV.", "At 633 nm, by axis, ε is −3.6 + 15i across c and −9.4 + 8.3i along c. Depending on the polarisation, it reflects 54% across c and 69% along c, a contrast of 14 points by the unrounded values.", "The absorption of a small sphere of it in water has no strong, clear peak between 0.5 and 5 eV, but rises to 65 μm² per μm³ by 5 eV. The sphere's plasmon needs ε₁ near −3.5 and a small ε₂.", "From 2.79 eV to 3.48 eV, ε₁ is negative for one polarisation and positive for another, and that is the widest of several such stretches. But to count as hyperbolic it has to be larger in size than ε₂ in both, and no such range is 0.05 eV wide. Within that stretch it comes nearest at 3.20 eV, where ε is −1.2 + 9.7i across c and 3.0 + 7.3i along c."]}, "run_times": {"this_property": ["r²SCAN single point with independent-particle optics (10 atoms, 324 k-points, 162-point k-mesh for the optics, 147 bands, k·p interpolation between the k-points): 3.1 min on 4 vCPUs (AMD EPYC)."]}}